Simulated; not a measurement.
{"formula": "Pb3O4", "space_group": "P4_2/mbc", "property": "point defect", "of": {"defect": "F on O's site", "site": ["O", "8h", 0.0945, 0.6342, 0]}, "method": {"name": "HSE06 supercell at one k-point, with the atoms held where r²SCAN left them after a search in PBEsol, and corrected for its size", "program": "VASP 6.6.1, with our DFT code for the band gap and the permittivities, and pydefect 0.10.1 for the correction", "known_error": "Twenty donors' levels were 0.13 eV from measured ones on average, but the eight deeper than 0.1 eV were 0.3 off and the worst 1.2."}, "notes": ["Only the nearest neighbours are listed, so longer bonds may be left out.", "The remaining notes are on the crystal's structure and ground state.", "The gap in r²SCAN is typically 20 to 30% too narrow, by our tests."], "caution": "Some of these results are doubtful; see the notes after them.", "structure": {"cell": {"a": 8.902, "c": 6.631}, "sites": [["Pb", "4d", 0, 0.5, 0.25], ["Pb", "8h", 0.1453, 0.1641, 0], ["O", "8g", 0.3289, 0.8289, 0.25], ["O", "8h", 0.0945, 0.6342, 0]], "relaxed_in": "r²SCAN", "starting_structure": "a measured one from the Crystallography Open Database"}, "values": {"host_band_gap_eV": 2.09, "stable_charges": null, "transition_levels": [{"charges": "+1/-1", "above_valence_band_eV": null, "below_conduction_band_eV": null}]}, "ground_state": {"method": "r²SCAN", "program": "our DFT code", "energy_above_hull_meV_per_atom": 0, "magnetic_order": "none"}, "notes_on_the_results": {"notes": ["Charges from +1 to −1 were calculated, in a supercell of 56 atoms whose images lie 11.1 Å apart. There, at one mean-value k-point, away from Γ, VASP relaxed ten defect structures with PBEsol, and then, with r²SCAN, the best at each charge that the defect held. A relaxation stops, often at its first step in the second functional, once it is predicted to gain under 4 meV more in the first or 8 meV in the second, and that gain is counted. One that runs out of steps may have up to 50 meV left. The size correction (after Kumagai and Oba) uses a static permittivity of 14.4 to 16.2 by axis. Of two sites it is on the one that is lowest at a charge of +1, by 0.05 eV in PBEsol. Its other charges were started only there, and on another site its levels may differ.", "VASP then ran HSE06 on four of the defect's structures and on the perfect cell, with the atoms held. Those are the states that were stable in r²SCAN or might become so, and the hybrid hasn't tested any other charge. The valence-band top is the perfect cell's highest level, moved by r²SCAN's step from its k-point to the true top, and the gap of 2.1 eV is HSE06's by our DFT code. These values leave out spin–orbit coupling, which narrows the ground state's gap by 0.04 eV.", "As the Fermi level rises through the gap, the defect's charge seems to go from +1 to −1. (+1/−1) isn't settled: at a charge of 0, the study in r²SCAN, with self-interaction taken out, traps its electron, and the hybrid binds it less than that study does, and by under 0.6 eV if at all, on a structure from that study. Whatever that state's energy, the charges +1 and −1 cross 1.85 eV above the valence-band top and 0.24 eV below the conduction-band bottom, so the donor level is at least that deep. The charge of −1 may not be stable at all, since the state at a charge of 0 may lie lower.", "Counting from the valence-band top, the study from r²SCAN's energies, in the same gap, has (+1/0) at 1.66 eV; (0/−1) unsettled at 1.82 eV. That study's energy at a charge of 0 isn't plain r²SCAN's, whose self-interaction tends to spread a carrier. The trapped electron's energy is taken from its orbital, as calculated in the same structure without that carrier. Not all of that study's levels are settled.", "At a charge of +1, it has 3 Pb at 2.34 to 2.53 Å, where O had 3 Pb at 2.21 to 2.33 Å. At a charge of −1, it has 3 Pb at 2.31 to 2.73 Å and 2 O at 2.74 to 2.79 Å, where O had 4 Pb at 2.21 to 2.79 Å and 1 O at 2.91 Å (of which 1 Pb is now 2.83 Å away), and lies 0.9 Å off the site.", "With self-interaction taken out, the study in r²SCAN traps an electron 0.43 eV from the conduction-band bottom, at a charge of 0. Methods can differ by half an eV or more on such a carrier, even on one structure.", "These further numbers aren't settled. A state at a charge of 0 isn't counted, since a carrier is bound less than in r²SCAN with its self-interaction taken out. If it is counted, then by HSE06's own states, at +1, 0 and −1, the metastable (+1/0) lies 0.02 eV below the conduction-band bottom."]}, "run_times": {"this_property": ["Our DFT code, r²SCAN single point (28 atoms, 16 k-points): 15 s on 4 vCPUs (Intel Xeon 6975P-C).", "Our DFT code, HSE06 single point (28 atoms, 16 k-points): 82 s on 16 vCPUs (AMD EPYC).", "Our DFT code, r²SCAN single point with band energies (28 atoms, 54 k-points, bands at 4 k-points): 45 s on 4 vCPUs (Intel Xeon Platinum 8375C).", "Our DFT code, r²SCAN DFPT Γ-point phonons, permittivity and Born charges with their ground state (28 atoms, 36 k-points, further k-points of its own for the field's response): 6.3 min on 4 vCPUs (Intel Xeon 6975P-C).", "pydefect, finite-size charge corrections, 18 runs: 2 to 3 s each on 4 vCPUs, summing to 41 s.", "Its runs, timed or not, include those on the perfect crystal, and the semilocal search for the defect's structures."]}}